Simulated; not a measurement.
{"formula": "MgCd7Te8", "space_group": "F-43m", "property": "core-level shift in X-ray photoemission", "of": {"line": "Cd 3d", "reference": "cadmium, in space group 194"}, "method": {"name": "r²SCAN without spin–orbit coupling, with a core electron taken out of one atom in a supercell of 64 atoms, and the valence electrons relaxed (ΔSCF). Our own script subtracts the reference crystal's result", "program": "VASP 6.6.1, with our DFT code and pydefect 0.10.1 for a charged supercell's images", "known_error": "In our tests on 31 lines of mostly covalent crystals with a gap and no oxygen or halogen, it missed the measured shifts by 0.3 eV on average, usually too high, and by about 0.9 in diamond, AlN and ZnS, while in ionic oxides most shifts were about 1 eV too high."}, "notes": ["The hole leaves the supercell charged. The screening part includes a correction of +0.22 eV for its periodic images, with the electrons' permittivity of 7.1 that our DFT code gives in r²SCAN.", "Counted from the valence band's top, as the known error's measurements of such crystals are too, a shift tells as much of that top as of the atom's charge. Counted from the Fermi level, as most spectra are, the line would lie higher by up to that top's real distance from the conduction band. The top is r²SCAN's, whose error differs between kinds of state, so a small shift between two crystals with unlike tops may be the functional's.", "If the valence band's top is mainly of the p states of Te, spin–orbit coupling would raise it, and the shift with it, by tenths of an eV.", "The sites of Cd are numbered as the structure lists them, and a value without a site is the mean over its atoms.", "A positive shift is a higher binding energy than the reference's. The initial-state part is from the level's depth in the ground state, and the screening part is positive where the hole is screened less well than in the reference. Satellites, vibrations and surfaces are left out.", "The level's depth is from the crystal's own cell, and the screening part from two runs of the supercell with the same settings, with the hole and without. There the hole's atom is a species of its own, and the others may have softer PAW files.", "The reference was calculated at its measured structure.", "The remaining notes are on the crystal's structure and ground state.", "The gap in r²SCAN+rVV10 is typically 20 to 30% too narrow, by our tests.", "With spin–orbit coupling a gap in r²SCAN+rVV10 is usually too narrow, so it needn't be nearer the real one than the gap without."], "caution": "The crystal's structure or ground state is in some doubt; see the notes after the results.", "structure": {"cell": {"a": 13.013}, "sites": [["Mg", "4a", 0, 0, 0], ["Cd", "4b", 0.5, 0.5, 0.5], ["Cd", "24g", 0.0007, 0.25, 0.25], ["Te", "16e", 0.1236, 0.1236, 0.1236], ["Te", "16e", 0.625, 0.625, 0.625]], "relaxed_in": "r²SCAN+rVV10", "starting_structure": "an ordered model of a disordered alloy, made by putting other elements into a structure from the Materials Project or the Crystallography Open Database and relaxing it with the learned potential PET-OMat"}, "values": {"binding_energy_from_the_valence_band_top_eV": 404.58, "binding_energy_shift_eV": -0.62, "initial_state_part_eV": -1.45, "screening_part_eV": 0.83, "binding_energy_from_the_valence_band_top_by_site_eV": {"Cd1": 404.55, "Cd2": 404.58}, "binding_energy_shift_by_site_eV": {"Cd1": -0.65, "Cd2": -0.62}, "initial_state_part_by_site_eV": {"Cd1": -1.47, "Cd2": -1.45}, "screening_part_by_site_eV": {"Cd1": 0.82, "Cd2": 0.84}, "counted_from": "the valence band's top", "reference_counted_from": "the Fermi level"}, "ground_state": {"method": "r²SCAN+rVV10", "program": "our DFT code", "energy_above_hull_meV_per_atom": 1, "magnetic_order": "none"}, "notes_on_the_results": {"notes": ["The remaining notes are on the crystal's structure and ground state.", "The ground state's band edges weren't searched for again with spin–orbit coupling, so its gap with that may be too wide."]}, "run_times": {"this_property": ["Our DFT code, r²SCAN DFPT permittivity and Born charges with their ground state (16 atoms, 4×4×4 k-mesh, further k-points of its own for the field's response): 46 s on 16 vCPUs (AMD EPYC).", "pydefect, image-charge correction: 2 s on 4 vCPUs (AMD EPYC).", "Its runs, timed or not, include those on its reference."]}}